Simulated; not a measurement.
{"formula": "Er3InN", "space_group": "Pm-3m", "property": "plasma frequency and Fermi velocity", "method": {"name": "r²SCAN", "program": "Our DFT code and BoltzTraP2 26.3.1", "known_error": "In our tests on 28 metals, its plasma frequencies missed the measured ones by 13% in the median and were mostly too high, most of all in the magnets Fe and FeSn, at 1.7 and 2.6 times the measured."}, "notes": ["BoltzTraP2 interpolated the bands from 85 irreducible k-points. The sums over the Fermi surface are at 300 K, without spin–orbit coupling. The plasma frequency is Drude's, unscreened. All electrons are taken to have one mean free path λ, which isn't calculated. Correlations that make electrons heavier are left out.", "The remaining notes are on the crystal's structure and ground state.", "Er is calculated as trivalent, with its 4f electrons held in the core, so their moment and levels are left out. Its PAW file is pslibrary's, regenerated with an added f projector that was set by agreement with VASP."], "structure": {"cell": {"a": 4.731}, "sites": [["Er", "3c", 0, 0.5, 0.5], ["In", "1a", 0, 0, 0], ["N", "1b", 0.5, 0.5, 0.5]], "relaxed_in": "r²SCAN", "starting_structure": "a measured one from the Crystallography Open Database"}, "values": {"plasma_frequency_eV": 3.33, "rms_fermi_velocity_1e5_m_per_s": 4.99, "resistivity_times_mean_free_path_1e-16_ohm_m2": 22.2}, "ground_state": {"method": "r²SCAN", "program": "our DFT code", "energy_above_hull_meV_per_atom": 0, "magnetic_order_without_4f_moments": "none"}, "notes_on_the_results": {"notes": ["On their own k-mesh, these sums have 0.36 states per eV and atom at the Fermi level."]}, "run_times": {"this_property": ["Our DFT code, r²SCAN single point with band energies, 3 runs (5 atoms, 500 k-points): from 7 s (bands at 40 k-points) to 21 s (bands at 320 k-points) on 4 vCPUs (AMD EPYC), summing to 39 s.", "BoltzTraP2, band interpolation and Boltzmann transport, 2 runs (5 atoms, 3 bands): 2 s (40 irreducible k-points) and 2 s (85 irreducible k-points) on 4 vCPUs (AMD EPYC).", "Together these used 2.9 vCPU-minutes."]}}